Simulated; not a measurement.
{"formula": "CsTlB2Cl8", "space_group": "R-3", "property": "spin–orbit splittings at the band edges", "method": {"name": "r²SCAN with spin–orbit coupling", "program": "dft", "known_error": "In our tests on 11 semiconductors with no atom heavier than tellurium, r²SCAN's split-off energies were typically 5% under the measured ones (in Carrier and Wei, arXiv:cond-mat/0403409), while its gaps are usually too narrow, and its spin splittings have had only one test against measurement (Sakano et al., arXiv:1205.3005)."}, "notes": ["The bands, and so the gap, were made self-consistent with spin–orbit coupling, with no atom moved.", "The crystal has an inversion, which with time reversal keeps every level twofold, so no band's spins are split.", "The ground state's gap with the coupling is from another run, whose band edges were sought in another way.", "Coordinates of k are in the reciprocal axes of the conventional cell.", "The remaining notes are on the crystal's structure and ground state.", "Without spin–orbit coupling, the gap in r²SCAN+rVV10 of a halide of Tl or Pb is typically about 10% too narrow.", "With spin–orbit coupling a gap in r²SCAN+rVV10 is usually too narrow, so it needn't be nearer the real one than the gap without."], "values": {"r²SCAN_gap_without_the_coupling_eV": 5.29, "r²SCAN_gap_with_the_coupling_eV": 4.65, "valence_top_at": "zone-boundary point k = (0, 0, 1.5)", "conduction_bottom_at": "zone-boundary point k = (0, 0, 1.5)", "valence_spin_splitting_meV": 0, "valence_spin_splitting_coefficient_α_eV_Å": 0, "conduction_spin_splitting_meV": 0, "conduction_spin_splitting_coefficient_α_eV_Å": 0}, "structure": {"cell": {"a": 6.359, "c": 28.023}, "sites": [["Cs", "3a", 0, 0, 0], ["Tl", "3b", 0, 0, 0.5], ["B", "6c", 0, 0, 0.2538], ["Cl", "6c", 0, 0, 0.32], ["Cl", "18f", 0.0276, 0.4376, 0.4354]], "relaxed_in": "r²SCAN+rVV10", "starting_structure": "a calculated one from the Alexandria database"}, "ground_state": {"method": "r²SCAN+rVV10", "program": "dft", "energy_above_hull_meV_per_atom": 8, "magnetic_order": "none"}, "notes_on_the_results": {"notes": ["Without the coupling, the conduction edge at the zone-boundary point k = (0, 0, 1.5) has three levels within 353 meV. With it, the second pair of levels there lies 1.03 eV higher than the first, and the third 1.27 eV higher. The closest fit to one threefold level has a split-off energy of 1.11 eV. That doesn't count as a value, since levels so far apart may be unrelated, and fit by chance.", "Without the coupling, the valence edge isn't a threefold level that lies clear of the other bands, so it gets no split-off energy."]}, "run_times": {"this_property": ["r²SCAN single point, 2 runs (12 atoms): 10 s (32 k-points) and 26 s (196 k-points) on 4 vCPUs (Intel Xeon).", "r²SCAN single point with band energies, 2 runs (12 atoms, 32 k-points): 12 s (bands at 18 k-points) and 18 s (bands at 50 k-points) on 4 vCPUs (Intel Xeon).", "r²SCAN+SOC single point with band energies (12 atoms, 32 k-points, with a search for the band edges over many further k-points): 11 s on 16 vCPUs (Intel Xeon).", "Together these used 7.3 vCPU-minutes."]}}